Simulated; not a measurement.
{"fragment": "N2O", "formula": "N2O", "covered_by": "tmm*, 3 in the cell, or 2.9 a nm²", "abbreviations": {"tmm": "trimethylenemethane, C4H6"}, "face": "Ru(0001)", "about": "Part of a network of reactions for the thermal atomic layer deposition of Ru on itself. The slab was cut from the crystal at rev-vdW-DF2's lattice (a = 2.711, c = 4.276 Å), and is 6.4 Å thick, with its lowest 50% of atoms held. In rev-vdW-DF2's tests of this slab with Cl, CO and an adatom, a finer k-mesh than the energies' moved an energy of adsorption by up to 0.01 eV (0.5%), a wider cell (where the site was the same) by 0.01 eV (0.6%), and more held layers by 0.07 eV (3.3%), where the percentages are of those energies' mean size.", "method": "Plane-wave PAW DFT in our DFT code. rev-vdW-DF2 made the structures and vibrations, from starts that learned potentials proposed, and r²SCAN+rVV10, optB88-vdW and RPBE are single points on those structures. optB88-vdW is close kin to rev-vdW-DF2, so their agreement shows little. RPBE has no dispersion, so it binds large fragments too weakly, to the slab and to each other. A star marks what is adsorbed. Energies are electronic, with no zero-point energy unless they say so. PET-MAD ran with D3 dispersion. The slab is Ru64, with its lowest 32 atoms held, in a cell of 1.02 nm² by 25 Å, with a dipole correction. Its k-mesh is 2×2 shifted for structures and 3×3 shifted for energies, which are extrapolated from a Gaussian smearing of 0.2 eV. Each energy had a search for lower electronic states. rev-vdW-DF2's also tested for a magnet, and the other methods have spin only where it found one. In a bond or a structure the slab's atoms are marked (s) and the layer's (l), and z is from the slab's highest atom under the layer alone. Atoms count as bonded within 1.22 times the sum of their covalent radii plus 0.1 Å, and hollows of different stacking aren't told apart. Wavenumbers are with the slab held still, so by the reduced mass the stretch of a bond to one of its atoms is too low, by up to about half where that atom is much the lighter. The layer is held still too, so the stretch of a heavy atom's bond to one of its light atoms can be several times too low. The layer's copies are spectators, and whatever the equation names is added to them. Every structure has that same count, which stay whole on the slab but are arranged anew, and its energy is taken against the layer alone, as its own search arranged it, which needn't be the lowest way. What is added can squeeze the spectators into the rest of a small cell, which can cost more than on a wide face at this coverage. Only a metal atom that is added, bare or in a complex, may bond to spectators, and not if one of its ligands is their like. Any other bond to one counts as another species, and so as another step. Whether such a layer would form, or last at a process's temperature, isn't tested here.", "the_layer_alone_in_rev-vdW-DF2": {"copies_by_their_bonds": {"C to 1 Ru (×3)": 2, "C to 1 Ru (×4)": 1}}, "known_errors": ["Against 9 binding energies of H, O and small molecules on Ru, Rh and Ir, derived from measurements, the mean absolute error was 0.33 eV (29% of the mean size) in rev-vdW-DF2, 0.49 (43%) in r²SCAN+rVV10, 0.33 (29%) in optB88-vdW and 0.29 (25%) in RPBE. In rev-vdW-DF2, all of them were too strong. RPBE's error is mostly that of NH₃ and two alkanes, which it binds too weakly or not at all. In rev-vdW-DF2, 7 differences between them of over 0.2 eV (0.61 on average) were 25% off, and 100% had the right sign. So rev-vdW-DF2 missed our pass mark (0.2 eV and 25%, with differences under 50% off and 85% right in sign). Trends between faces are barely tested. No measured case had a halogen, a precursor or a large ligand, or was on Mo or a compound.", "That check is of clean faces. Among spectators only two values were checked, water's binding among O on Ru and CO's barrier to burning among O on Rh (with 0.44 of a layer, against the measured 0.5), and the mean absolute error was 0.18 eV (20% of the mean size) in rev-vdW-DF2, 0.33 (37%) in r²SCAN+rVV10, 0.18 (21%) in optB88-vdW and 0.27 (30%) in RPBE. These are too few for a pass.", "A lower arrangement may exist. A fragment that is no step's reactant has seldom had such a start.", "Of 161 random states and tops on covered faces, a search twice as long from another seed found one lower by over 0.1 eV for 29 (18%), by 1.12 eV at most, and only a higher one for 25. It found one for 1 of the 2 that had none.", "In 14 random cases with no spin in the narrower cells, VASP's r²SCAN+rVV10 gave the saddles' heights over their two ends within 0.008 eV of this program's on average (1.0% of their mean size), and 0.04 eV at worst."], "search": "The learned potential PET-MAD relaxed 56 starts, and then 32 changes to the lowest. The starts brought the free molecule down onto the layer or into a hole in it, or took its poses from the clean face, so a lower form may lie behind a barrier. Some were set aside, as it bonded to a spectator (1 start). Another learned potential relaxed the lowest again. DFT relaxed 7 of the proposed structures. The given state is from one that was taken from the path of a step.", "reaction": "N2O(g) → N2O*", "its_energy_eV": {"covered": {"rev-vdW-DF2": -1.08, "r²SCAN+rVV10": -1.31, "optB88-vdW": -1.05, "RPBE": 0.49, "range": "1.80 eV, 183% of their mean size (0.26 eV without RPBE)", "signs": "differ, but only by RPBE's"}, "clean": {"rev-vdW-DF2": -1.25, "r²SCAN+rVV10": -1.47, "optB88-vdW": -1.22, "RPBE": -0.2}}, "rise_from_the_clean_face_eV": {"rev-vdW-DF2": 0.16, "r²SCAN+rVV10": 0.16, "optB88-vdW": 0.17, "RPBE": 0.69, "range": "0.53 eV, 180% of their mean size (0.01 eV without RPBE)", "signs": "agree"}, "entrance": "PET-MAD pressed the molecule through the layer onto the slab and lifted it off in several ways, and DFT relaxed only the highest point of the lowest one or two, with the height of its centre held and springs that keep its bonds from stretching far, which can raise it. A point whose layer then moved by over 0.8 Å is passed over, so the easiest way in may be lower. It lay 2.0 Å from the slab, and at -0.23 eV against the free molecule in rev-vdW-DF2. So no clear barrier over the gas was seen, but the potential may hide one further in.", "in_rev-vdW-DF2": {"bonded": "N to 3 Ru; N to 1 Ru; O to 1 Ru", "bonded_on_the_clean_face": "N to 3 Ru; N to 1 Ru; O to 1 Ru", "bonds_to_the_slab_Å": {"N1–Ru(s)": [1.99, 2.1, 2.18], "N2–Ru(s)": [2.14], "O3–Ru(s)": [2.1]}, "own_bonds_Å": {"N1–N2": 1.35, "N2–O3": 1.39}, "bader_charge_e": -1.27, "bader_charges_e": {"N1": -0.61, "N2": -0.03, "O3": -0.63}, "work_function_eV": {"the_layer_alone": 4.04, "with_it": 4.51}, "wavenumbers_cm-1": "183 212 294 349 430 471 667 744 910", "to_the_nearest_spectators_Å": ["O3–H(l) 2.15", "N2–H(l) 2.21", "N1–H(l) 2.47"], "structure_Å": "N1 0.00 0.00 1.29; N2 0.84 -0.85 1.92; O3 0.38 -2.16 1.93; Ru(s) -1.32 -0.58 -0.08; Ru(s) 1.47 -0.57 -0.11; Ru(s) 0.10 1.75 -0.01; Ru(s) 0.12 -2.86 -0.03; H(l) -0.51 -4.05 2.45; H(l) 2.00 0.93 2.52; H(l) -1.47 1.61 2.46"}, "doubts": ["Some of these results are doubtful; see the notes after them."], "notes_on_the_results": {"doubts": ["In rev-vdW-DF2 2 of 5 starts of N2O* on the clean face didn't stay as they were. The lowest of those became N2* + O*, 2.79 eV below the given state, which may be short-lived."]}, "run_times": ["a search for a fragment's layers with the learned potential PET-MAD (124 atoms): 1,843 s on 16 vCPUs (AMD EPYC).", "anneals by molecular dynamics, and relaxations with a learned potential, and not DFT (94 atoms): 102 s on one shared H100.", "relaxations with a learned potential, and not DFT, 2 runs (94 to 97 atoms): 1 to 3 s each on one shared H100.", "rev-vdW-DF2 relaxation of a slab in our DFT code, 11 runs (94 to 97 atoms): 94 to 422 s each on 16 vCPUs (AMD EPYC, Intel Xeon).", "rev-vdW-DF2 single point on a slab in our DFT code, with a search for lower electronic states, 4 runs (94 to 97 atoms): 31 to 580 s each on 16 vCPUs (AMD EPYC, Intel Xeon).", "a search for a fragment's poses with the learned potential PET-MAD (67 atoms): 562 s on 16 vCPUs (AMD EPYC).", "a search for a fragment's poses among spectators with the learned potential PET-MAD (97 atoms): 618 s on 16 vCPUs (Intel Xeon).", "r²SCAN+rVV10 single point on a slab in our DFT code, with a search for lower electronic states, 3 runs (94 to 97 atoms): 135 to 405 s each on 16 vCPUs (AMD EPYC, Intel Xeon).", "optB88-vdW single point on a slab in our DFT code, with a search for lower electronic states, 3 runs (94 to 97 atoms): 65 to 100 s each on 16 vCPUs (AMD EPYC, Intel Xeon).", "RPBE single point on a slab in our DFT code, with a search for lower electronic states, 3 runs (94 to 97 atoms): 39 to 96 s each on 16 vCPUs (AMD EPYC, Intel Xeon).", "rev-vdW-DF2 force constants of an adsorbate by finite differences in our DFT code (97 atoms): 274 s on 16 vCPUs (AMD EPYC).", "rev-vdW-DF2 relaxation with a molecule's height held in our DFT code, with the learned potential PET-MAD choosing the steps, 2 runs (97 atoms): 131 to 171 s each on 16 vCPUs (AMD EPYC)."]}